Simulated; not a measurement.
{"step": "MoF6* + BH2* → MoF5* + BH2F*", "face": "Mo(110)", "about": "Part of a network of reactions for the thermal atomic layer deposition of Mo on itself. The slab was cut from the crystal at rev-vdW-DF2's lattice (a = 3.149 Å), and is 6.7 Å thick, with its lowest 50% of atoms held. In rev-vdW-DF2's tests of this slab with Cl, CO and an adatom, a finer k-mesh than the energies' moved an energy of adsorption by up to 0.03 eV (1.5%), a wider cell (where the site was the same) by 0.02 eV (0.8%), and more held layers by 0.02 eV (0.9%), where the percentages are of those energies' mean size. ", "method": "Plane-wave PAW DFT in our DFT code. rev-vdW-DF2 made the structures and vibrations, from starts that learned potentials proposed, and r²SCAN+rVV10, optB88-vdW and RPBE are single points on those structures. optB88-vdW is close kin to rev-vdW-DF2, so their agreement shows little, and RPBE has no dispersion, so it binds large fragments too weakly. A star marks what is adsorbed. Each fragment is alone in its cell on a clean face, where a film that grows is crowded and rough. Energies are electronic, with no zero-point energy unless they say so. The slab is Mo64, with its lowest 32 atoms held, in a cell of 1.12 nm² by 25 Å, with a dipole correction. Its k-mesh is 2×2 shifted for structures and 3×3 for energies, which are extrapolated from a Gaussian smearing of 0.2 eV. Each energy had a search for lower electronic states. rev-vdW-DF2's also tested for a magnet, and the other methods have spin only where it found one. Wavenumbers are with the slab held still, so by the reduced mass the stretch of a bond to one of its atoms is too low, by up to about half where that atom is much the lighter. Reactants and products are each at their lowest found, and apart, from runs that aren't among those timed here. For a metal complex that any cycle doses, a whole silane, H2, O2, O3 and N2O, that is only among the forms in which it lands from the gas. Atoms count as bonded within 1.22 times the sum of their covalent radii plus 0.1 Å, and hollows of different stacking aren't told apart.", "search": "The learned potential PET-MAD began 36 scans and 80 guesses with the bonds half made, and refined the lowest. Another learned potential climbed from 32 copies of the lowest tops. DFT tried 3 of the lowest paths, and a lower one may exist. Moves between sites and conformers are taken to be faster than the step. One calculator jumped between all these structures, which is the likely cause of any warning on its trajectory's energy.", "known_errors": ["Against 15 barriers of small molecules on Ru, Rh, Ir and NiAl, derived from measurements (three are those of functionals that match molecular beams, one of them RPBE), the mean absolute error was 0.41 eV (46% of the mean size) in rev-vdW-DF2, 0.50 (55%) in r²SCAN+rVV10, 0.35 (39%) in optB88-vdW and 0.16 (18%) in RPBE. On average rev-vdW-DF2 put the 7 from the gas 0.56 eV (77%) too low, the 5 splittings on the surface 0.29 eV (31%) too low and the 3 recombinations 0.28 eV (22%) too high. In rev-vdW-DF2, 29 differences between them of over 0.2 eV (0.87 on average) were 58% off, and 86% had the right sign. So rev-vdW-DF2 missed our pass mark (0.2 eV and 25%, with differences under 50% off and 85% right in sign). RPBE met it. Trends between faces are barely tested. No measured case had a halogen, a precursor or a large ligand, or was on Mo or a silicide.", "In all 26 whole reactions that were checked against tabulated enthalpies (of metal halides, carbonyls and RuO₄), all four methods put the way from the gaseous precursor to the film too far uphill, by a mean 1.6 to 1.9 eV a molecule (47% to 57% of the mean size). Their spread doesn't show this error, and how it's shared among the steps is unknown.", "A random 162 steps were searched again on PET-MAD alone, about three times as hard and from another seed. In rev-vdW-DF2 its top was over 0.1 eV lower (about 14% of a typical barrier) in 24, and that much higher in 11. Only 10 of the lower ones were converged saddles that lead to the products, and those were at most 0.5 eV lower.", "As a test of the program alone, VASP made r²SCAN+rVV10 single points on the same structures for 1099 steps of smaller fragments without spin. Its barriers differed from our DFT code's by a mean 0.004 eV (0.6% of their mean size), and by at most 0.03."], "outcome": "On the lowest proposed path DFT couldn't converge this step's saddle, so the barrier is only an estimate, which may be too high or too low. The top is no stationary point: DFT relaxed it with its reacting coordinates held where PET-MAD's path was highest, and with springs on any other bond within the adsorbate that was about to part. ", "reaction_energy_eV": {"rev-vdW-DF2": -1.61, "r²SCAN+rVV10": -1.52, "optB88-vdW": -1.52, "RPBE": -1.43, "range": "0.18 eV, 12% of their mean size (0.09 eV without RPBE)", "signs": "agree"}, "in_rev-vdW-DF2": {"apart": {"MoF6*": "Mo to 2 Mo; F to 1 Mo (×4)", "BH2*": "B to 4 Mo; H to 1 Mo (×2)", "MoF5*": "Mo to 4 Mo; F to 1 Mo (×4)", "BH2F*": "B to 3 Mo; H to 1 Mo (×2); F to 1 Mo"}, "at_the_top": {"bonds_to_the_slab_Å": {"F3–Mo(s)": [2.15], "F5–Mo(s)": [2.12], "F7–Mo(s)": [2.29, 2.31], "B8–Mo(s)": [2.15, 2.16, 2.54], "H9–Mo(s)": [2.1], "H10–Mo(s)": [2.09]}, "own_bonds_Å": {"Mo1–F2": 1.85, "Mo1–F3": 2.04, "Mo1–F4": 1.85, "Mo1–F5": 2.05, "Mo1–F6": 1.88, "Mo1–F7": 2.17, "B8–H9": 1.25, "B8–H10": 1.25}, "bader_charge_e": -2.03, "bader_charges_e": {"Mo1": 2.51, "F2": -0.57, "F3": -0.71, "F4": -0.57, "F5": -0.71, "F6": -0.58, "F7": -0.75, "B8": 0.37}, "work_function_eV": {"clean": 4.84, "with_it": 5.68}, "d_band_centre_of_the_bonded_atoms_when_clean_eV": -0.21, "moment_of_the_cell_μB": 1.7, "largest_move_of_a_slab_atom_Å": 0.11, "wavenumbers_cm-1": "38i 39 51 60 73 93 119 147 153 182 194 205 224 249 262 297 317 374 375 416 443 455 500 623 652 657 659 1054 2148 2248"}}, "notes": ["MoF6* is taken as it lands from the gas, with no full bond from its Mo to the slab. A form with one may be much lower, and may be the one in which it lands on another face.", "Past the top further bonds part, to give MoF4* + BH2F* + F*, so the path doesn't end at the equation's products, and any backward rate follows only from detailed balance."], "notes_on_the_results": {"doubts": ["The minimum just before the top, with the reactants side by side, lies 0.32 eV below them apart, so the barrier from there is that much higher."]}, "run_times": ["a search for a fragment's poses with the learned potential PET-MAD (71 atoms): 204 s on 16 vCPUs (AMD EPYC).", "a search for a step's saddles with the learned potential PET-MAD (74 atoms): 2,235 s on 16 vCPUs (Intel Xeon).", "rev-vdW-DF2 search for a saddle and its ends in our DFT code, with the learned potential PET-MAD choosing the steps (74 atoms): 26,291 s on 16 vCPUs (Intel Xeon).", "rev-vdW-DF2 relaxation of a slab in our DFT code (64 atoms): 29 s on 16 vCPUs (AMD EPYC).", "rev-vdW-DF2 single point on a slab in our DFT code, with a search for lower electronic states, 3 runs (64 to 74 atoms): 20 to 338 s each on 16 vCPUs (AMD EPYC).", "r²SCAN+rVV10 single point on a slab in our DFT code, with a search for lower electronic states, 2 runs (64 to 74 atoms): 166 to 444 s each on 16 vCPUs (AMD EPYC).", "optB88-vdW single point on a slab in our DFT code, with a search for lower electronic states, 2 runs (64 to 74 atoms): 41 to 525 s each on 16 vCPUs (AMD EPYC, Intel Xeon).", "RPBE single point on a slab in our DFT code, with a search for lower electronic states, 2 runs (64 to 74 atoms): 45 to 321 s each on 16 vCPUs (AMD EPYC).", "searches for saddles and their ends with a learned potential, and not DFT (74 atoms): 25 s on one shared H100.", "rev-vdW-DF2 force constants of an adsorbate by finite differences in our DFT code, 2 runs (74 atoms): 704 to 845 s each on 16 vCPUs (AMD EPYC)."]}